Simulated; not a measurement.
{"formula": "BaNb2O6", "space_group": "C222_1", "property": "barrier to an ion's migration", "of": {"ion": "Ba", "charge": 2, "mechanism": "vacancy", "path": "the easiest"}, "method": {"name": "r²SCAN in a supercell, on paths from nudged elastic bands in the learned potential PET-MAD", "program": "The DFT code, with UPET 0.3.1 and ASE 3.30 for the paths", "known_error": "For doubly charged ions in crystals without moments we have compared only four barriers with measurements, which plain r²SCAN missed by 0.1 to 0.3 eV, three of them too low."}, "notes": ["The barrier is the least energy, above the lowest form of one isolated vacancy, at which the hops that were found join into an endless path. The energy to make the vacancy, its binding to other defects, and zero-point motion are left out.", "The supercell has 108 atoms and repeats every 10.3 Å, with the crystal's lattice held. The vacancy is made by removing Ba²⁺, against a uniform background charge, so no polaron goes with it.", "The potential's own figures and the size corrections come from structures that the learned potential PET-MAD relaxed and DFT didn't. The potential was trained on r²SCAN, and has no notion of charge.", "Each energy has its own size correction, for the strain between the defect and its periodic copies, which the potential finds in a cell of 324 atoms. By a sum over point charges, the charge's interaction with its copies makes the barrier too high by about 0.5 eV divided by the static permittivity, which wasn't calculated.", "An element's sites are numbered in the order in which the structure lists them.", "Fixed settings of the search for hops, unless a run says otherwise: BFGS relaxes the defect's forms to 0.015 eV/Å or for 150 steps, whichever comes first. Each hop is first relaxed halfway along, in up to 5 of the roomiest ways past the atoms in between. Only hops that may bear on a barrier, and a few more, get a band, by one of those ways. Another way gets one only if its middle lies below that band's top, so a lower way can be missed. A band starts with 5 to 9 images between its ends, and has springs of 1 eV/Å² and the improved tangent. FIRE moves it to 0.3 eV/Å or for 25 steps, and then, with its top image climbing and looser limits for the others, to 0.04 eV/Å or for 80 steps. A band that passes a resting place is split there. A top image that hasn't settled is then moved on its own, by BFGS. A hop is given up if its ends relax to other places, if over 0.12 eV/Å is left on its top image, or if an atom jumps over 2.2 Å between images. In a larger cell BFGS relaxes each form and saddle to 0.01 eV/Å or for 110 steps, with a saddle kept from moving along its unstable mode, or along its band if none is found. It counts as lost there if its fastest atom's distance to one of its 4 nearest neighbours changes by over 0.3 Å. Any band still running 120 minutes into the search is stopped, and so is any relaxation at 180 minutes.", "Fixed settings of the denser bands in PET-MAD: up to 12 hops that still have no saddle, and may decide the easiest path or the barrier that was asked for, get such bands from two starts, and keep the lower. Those have 7 to 35 images between their ends, whatever number the run has set, and springs of 5 eV/Å². FIRE moves them whole for up to 250 steps, and only then do their top images climb, by BFGS. They are given up 220 minutes into the search, and in this potential the search's other two limits on time are 180 minutes longer than usual.", "Fixed settings of DFT's correction of a hop: it takes up to 10 quasi-Newton steps, which start from the potential's force constants and move no atom over 0.2 Å. They end once the next is predicted to change the energy by under 0.02 eV, or 0.06 after the last that is allowed, and that change is added. A saddle whose first forces reach 0.15 eV/Å (rms) is also tested by a step off it, if any step is left.", "The remaining notes are on the crystal's structure and ground state.", "A real form can lie above another if it is made at high pressure or temperature. DFT can also misrank two forms, as r²SCAN puts rutile above anatase, and hcp Co above bcc.", "In a wide-gap oxide of Ti, V, Nb, Ta, Mo or W, the gap in r²SCAN is typically 0 to 15% below the measured edge of absorption, by our tests."], "caution": "Some of these results are doubtful; see the notes after them.", "structure": {"cell": {"a": 7.821, "b": 12.28, "c": 10.34}, "sites": [["Ba", "4b", 0, 0.0735, 0.25], ["Ba", "4b", 0, 0.6304, 0.25], ["Nb", "8c", 0.2284, 0.3617, 0.0722], ["Nb", "8c", 0.2318, 0.1431, 0.9228], ["O", "4a", 0.1979, 0, 0], ["O", "4a", 0.8089, 0, 0], ["O", "8c", -0.0003, 0.3799, 0.4649], ["O", "8c", -0.0021, 0.1589, 0.6146], ["O", "8c", 0.2197, 0.201, 0.3914], ["O", "8c", 0.2147, 0.4189, 0.25], ["O", "8c", 0.2191, 0.2035, 0.1078]], "relaxed_in": "r²SCAN", "starting_structure": "a measured one from the Crystallography Open Database"}, "values": {"barrier_eV": 2.08, "path_crosses_the_crystal": "along a", "hops_calculated_in_DFT": [{"between": "Ba2 and Ba1", "length_Å": 3.97, "direction": "in the ab plane", "saddle_above_the_lowest_form_eV": 2.08}], "energy_above_the_lowest_form_eV": {"Ba2": 0.0, "Ba1": 0.01}, "neighbours_of_the_moving_ion": {"at_the_limiting_saddle": "5 O at 2.36 to 2.67 Å and 4 Nb at 3.36 to 3.54 Å", "nearest_other_atom_there": "O at 3.67 Å", "nearest_O_there_had_they_not_moved": "1.98 to 2.78 Å", "nearest_O_when_it_is_on_its_lattice_site": "12 at 2.75 to 3.18 Å"}, "size_correction_in_the_barrier_eV": -0.17, "by_the_learned_potential_alone": {"barrier_eV": 2.09, "energies_along_the_limiting_hop_without_size_correction_eV": [0.0, 0.3, 1.06, 1.88, 2.26, 1.62, 0.78, 0.26, 0.04], "limiting_hop_bows_by_Å": 0.3}}, "ground_state": {"method": "r²SCAN", "program": "dft", "energy_above_hull_meV_per_atom": 7, "magnetic_order": "none"}, "notes_on_the_results": {"notes": ["As the potential relaxes it, without DFT, the vacancy is lowest at Ba2. It is 0.03 eV higher at Ba1.", "On the potential's vacancy and saddle, r²SCAN found forces of 0.08 eV/Å (rms). Relaxing them in r²SCAN moved atoms by up to 0.14 Å. That took 1 step for the vacancy and 1 step for the saddle.", "No barrier is given for all three directions, since the search in the learned potential found no path in all three directions among the hops of up to 6.3 Å that it screened. It dropped 3 of those, for lying over about 5 eV halfway or for sliding to another resting place. Longer hops weren't tried.", "In the supercell the potential has 2.26 eV for the saddle that limits its own easiest path, and on the same structures, with no atom moved, a second potential, PET-OMat, has 2.44 eV.", "The search follows a limited number of forms and hops, and can miss a lower path. Of 4 candidate hops, 1 was followed to a saddle.", "The remaining notes are on the crystal's structure and ground state.", "The crystal lies 7 meV per atom above another structure of this formula, a measured one (COD 1534920) in space group P2_1/c."]}, "run_times": {"this_property": ["The learned potential PET-MAD, relaxations and nudged elastic bands for a vacancy's hops, then single points of the smaller cell in PET-OMat (107 atoms, at least 1 path, minima and saddles relaxed again with 323 atoms): 6.4 min on 16 vCPUs (AMD EPYC).", "The learned potential PET-MAD, finite-difference Hessian to precondition DFT's steps, 3 runs (107 atoms): 2.8 to 2.9 min each on 4 vCPUs (AMD EPYC), summing to 8.6 min.", "r²SCAN single point, 6 runs (107 atoms, 1 k-point, charged cell): 32 to 45 s each on 4 vCPUs (AMD EPYC), summing to 3.8 min.", "Together these used 2.5 vCPU-hours."]}}